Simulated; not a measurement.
{"material": "amorphous Ti₀.₉Sc₀.₁O₁.₉₅ on monolayer WSe₂", "family": "amorphous insulators on monolayer channels", "design": {"channel": "WSe2", "host": "Ti", "guest": "Sc", "share": 0.1, "nitrogen": 0}, "what": "one periodic stack of amorphous Ti₀.₉Sc₀.₁O₁.₉₅ and monolayer WSe₂, with two interfaces", "formula": "Sc4Ti38W12H8O86Se24", "method": "A stack is periodic, with one perfect trigonal prismatic sheet of 12 formula units between the two faces of a film of the insulator. The film was melted and quenched alone by the learned potential PET-MAD, with every mass set to 25 u, and four hydrogens on each face, which extra anions balance (two H₂O in an oxide). Restraints kept it within 21 Å, the anions apart, and each hydrogen on an anion near its face. That potential, with D3's dispersion, laid the sheet on the film and set the stack's height. Then r²SCAN+rVV10 relaxed its atoms for up to about eight steps at Γ, and r²SCAN at one other k-point lined up the sheet and the film's middle by the potentials at their atoms. The insulator's edges are medians over 6 cells of the glass alone, which PET-MAD quenched and r²SCAN relaxed. They are from PBE0 with 1/ε∞ of exact exchange, in one snapshot of PET-MAD's zero-point and 300 K vibrations. The sheet is cut from the 2H crystal, as r²SCAN+rVV10 relaxes that. Its edges are the free sheet's in HSE06, each moved as spin–orbit coupling moves r²SCAN's. The code is our DFT code, but for the crystal, the spin–orbit shifts and the glass's ε∞, which are VASP's.", "check_against_measurements": {"summary": "This method failed its check, against 20 barriers for holes by photoemission on MoS₂ and WS₂ of one or more layers. A change of insulator was 1.31 eV off (root mean square), where 0.5 was allowed and predicting no change gives 1.28. The values were 1.0 eV off, and the worst, one each of TiO₂ and ZnO, 2.5 eV. Three changes of channel on silica were 0.95 eV off, against 0.57. Six conduction edges by internal photoemission were from 0.4 eV too low to 1.4 eV too high. These figures are from before hydrogen was tethered to the anions in the melt. The channel's gap, which the barrier for electrons subtracts, is unchecked, as are the density, the permittivity and the bonds.", "properties": {}}, "caveats": ["The barriers rest on the dipoles of the film's faces, which the potential and the assumed amount of hydrogen set, and the standard errors leave that out. The potential feels no long-range field, and nothing keeps a film unpolarised. So a stack's barriers are for the film's middle, between faces whose own can differ by 2 eV. An insulator that is grown on a sheet may meet it quite differently, and its screening of the sheet's gap isn't included.", "A stack has a gap if r²SCAN gives it over 0.3 eV at its one k-point. The others are averaged in, and the mean is unsound if they are the majority.", "By our own rule, a cell is partly crystallised if its cations' strongest Bragg peak is over half a perfect crystal's. Glassy ones have 0.15 to 0.4 of it, and some lie between.", "The hybrid's gaps of these glasses can miss those of real films by about 2 eV either way. Silica's is 9.9 eV against a measured 8.9 (Afanas'ev and Stesmans, 2000).", "The quick quench leaves defects in some films, such as molecules of water, or silicon with under four anions."], "this_stack": {"electron_barrier_ev": -0.119, "hole_barrier_ev": 3.124, "r2scan_gap_at_one_k_point_ev": 1.218}, "mean_of_all_stacks": {"electron_barrier_ev": -0.298, "hole_barrier_ev": 3.301, "percent_with_a_gap": 100.0}, "partly_crystallised": false, "strongest_bragg_peak_of_the_cations": 0.191, "closest_pair_across_without_hydrogen": {"atoms": "Se–O", "angstrom": 2.9}, "hydrogens_on_no_anion": 0, "quench_ps": 14.1, "structure_from_learned_potential": {"lattice_angstrom": [[11.424, 0.0, 0.0], [-5.712, 9.894, 0.0], [0.0, 0.0, 24.432]], "sites_fractional": [["W", 0.1543, 0.6543, 0.0696], ["Se", 0.8213, 0.3199, 0.0019], ["Se", 0.8195, 0.3188, 0.1377], ["W", 0.3211, 0.9861, 0.0701], ["Se", 0.9863, 0.6533, 0.0026], ["Se", 0.9877, 0.6518, 0.1386], ["W", 0.1549, 0.1532, 0.0707], ["Se", 0.8196, 0.817, 0.0038], ["Se", 0.8197, 0.8189, 0.1391], ["W", 0.3227, 0.4862, 0.0699], ["Se", 0.9876, 0.1528, 0.0031], ["Se", 0.9873, 0.1531, 0.1383], ["W", 0.4873, 0.8196, 0.0698], ["Se", 0.1545, 0.4859, 0.0023], ["Se", 0.1556, 0.4881, 0.1365], ["W", 0.4876, 0.3194, 0.0701], ["Se", 0.1525, 0.985, 0.003], ["Se", 0.1549, 0.9862, 0.1386], ["W", 0.6529, 0.6514, 0.0709], ["Se", 0.3207, 0.3187, 0.002], ["Se", 0.3218, 0.3199, 0.1384], ["W", 0.8199, 0.9852, 0.0706], ["Se", 0.4884, 0.6529, 0.0018], ["Se", 0.4869, 0.6533, 0.1384], ["W", 0.6534, 0.1523, 0.0696], ["Se", 0.3209, 0.8199, 0.0015], ["Se", 0.3205, 0.8195, 0.138], ["W", 0.8201, 0.486, 0.0703], ["Se", 0.487, 0.1526, 0.0015], ["Se", 0.4876, 0.1527, 0.138], ["W", 0.9865, 0.8184, 0.0713], ["Se", 0.6542, 0.4863, 0.002], ["Se", 0.6536, 0.4851, 0.1387], ["W", 0.9869, 0.3193, 0.0701], ["Se", 0.655, 0.9858, 0.0017], ["Se", 0.6533, 0.9862, 0.1381], ["Ti", 0.9543, 0.8093, 0.5138], ["O", 0.9869, 0.7786, 0.723], ["O", 0.6979, 0.9712, 0.8447], ["Ti", 0.0388, 0.6448, 0.6975], ["Ti", 0.0667, 0.1564, 0.7425], ["Ti", 0.8452, 0.4584, 0.7863], ["Ti", 0.7513, 0.2374, 0.5931], ["Ti", 0.6432, 0.8418, 0.5151], ["O", 0.6892, 0.6794, 0.7115], ["Ti", 0.0702, 0.7031, 0.8481], ["O", 0.6807, 0.5373, 0.6382], ["Ti", 0.6276, 0.9691, 0.6893], ["O", 0.8403, 0.8334, 0.804], ["O", 0.0044, 0.6152, 0.3008], ["Ti", 0.7312, 0.5069, 0.5496], ["O", 0.2422, 0.8164, 0.811], ["Ti", 0.6477, 0.8313, 0.8027], ["O", 0.6231, 0.8332, 0.6433], ["O", 0.0653, 0.9459, 0.5718], ["O", 0.2765, 0.7418, 0.5738], ["Ti", 0.0473, 0.8938, 0.6439], ["O", 0.8502, 0.7839, 0.4532], ["O", 0.7757, 0.3356, 0.3577], ["O", 0.4029, 0.0442, 0.7359], ["O", 0.5444, 0.9075, 0.5471], ["O", 0.8174, 0.3092, 0.8168], ["O", 0.1418, 0.4523, 0.3689], ["O", 0.6893, 0.9971, 0.4556], ["Ti", 0.5614, 0.8647, 0.4], ["O", 0.025, 0.7222, 0.6289], ["Ti", 0.6917, 0.7111, 0.6244], ["O", 0.365, 0.376, 0.8552], ["Ti", 0.289, 0.9448, 0.4335], ["O", 0.0395, 0.8332, 0.8752], ["O", 0.1765, 0.1205, 0.8808], ["O", 0.0724, 0.4782, 0.542], ["O", 0.2181, 0.759, 0.7137], ["O", 0.4451, 0.9302, 0.4324], ["O", 0.9564, 0.0649, 0.424], ["O", 0.5383, 0.7354, 0.4568], ["Ti", 0.0229, 0.3858, 0.6834], ["Ti", 0.5791, 0.4605, 0.6978], ["O", 0.208, 0.5168, 0.7329], ["O", 0.3003, 0.5936, 0.8312], ["Ti", 0.5612, 0.2106, 0.7576], ["O", 0.9749, 0.8512, 0.3514], ["O", 0.3883, 0.7183, 0.366], ["Ti", 0.3005, 0.2108, 0.8199], ["O", 0.3316, 0.1024, 0.4055], ["Sc", 0.5614, 0.0676, 0.5016], ["Ti", 0.999, 0.9584, 0.8488], ["O", 0.826, 0.9448, 0.5282], ["O", 0.1665, 0.0179, 0.7902], ["Sc", 0.4227, 0.0896, 0.6443], ["Ti", 0.3217, 0.4812, 0.6885], ["Ti", 0.0962, 0.6341, 0.5742], ["O", 0.5427, 0.4128, 0.5491], ["O", 0.5397, 0.6846, 0.5584], ["O", 0.0028, 0.684, 0.5229], ["Ti", 0.3809, 0.3374, 0.5751], ["O", 0.3556, 0.0114, 0.5106], ["O", 0.6739, 0.4195, 0.7599], ["Sc", 0.8127, 0.1356, 0.7926], ["O", 0.2616, 0.6078, 0.4685], ["O", 0.1212, 0.933, 0.474], ["O", 0.3181, 0.1581, 0.5959], ["Ti", 0.4409, 0.7841, 0.6068], ["O", 0.6367, 0.0348, 0.351], ["Ti", 0.985, 0.69, 0.3605], ["Ti", 0.3509, 0.2757, 0.421], ["O", 0.4783, 0.7902, 0.7643], ["O", 0.7489, 0.9428, 0.7394], ["O", 0.6445, 0.1085, 0.7517], ["O", 0.6476, 0.2181, 0.4418], ["Ti", 0.6984, 0.4213, 0.4076], ["O", 0.0941, 0.5566, 0.6449], ["O", 0.3801, 0.6281, 0.6493], ["O", 0.5245, 0.3668, 0.394], ["Ti", 0.8856, 0.1095, 0.492], ["O", 0.4249, 0.4082, 0.6493], ["O", 0.458, 0.9212, 0.6531], ["Ti", 0.0481, 0.2554, 0.388], ["Ti", 0.2311, 0.9264, 0.7478], ["O", 0.2457, 0.2658, 0.7571], ["O", 0.9289, 0.2208, 0.3358], ["O", 0.9823, 0.1036, 0.808], ["O", 0.9053, 0.451, 0.7112], ["O", 0.3905, 0.4571, 0.4502], ["Sc", 0.9699, 0.4361, 0.3307], ["Ti", 0.8713, 0.8875, 0.3944], ["O", 0.456, 0.5028, 0.745], ["O", 0.9185, 0.2583, 0.4389], ["O", 0.2943, 0.4369, 0.5543], ["O", 0.9008, 0.9701, 0.9041], ["O", 0.7763, 0.1692, 0.5315], ["O", 0.8549, 0.839, 0.6433], ["O", 0.5325, 0.2675, 0.6885], ["O", 0.804, 0.4189, 0.5849], ["Ti", 0.1944, 0.6204, 0.4045], ["Ti", 0.1027, 0.3562, 0.5738], ["Ti", 0.2935, 0.695, 0.7721], ["O", 0.1845, 0.7874, 0.3924], ["Ti", 0.2324, 0.0597, 0.5282], ["Ti", 0.8485, 0.8289, 0.7274], ["O", 0.009, 0.554, 0.4023], ["O", 0.7012, 0.849, 0.3692], ["O", 0.7992, 0.5804, 0.3736], ["O", 0.1248, 0.6256, 0.8981], ["Ti", 0.3922, 0.5723, 0.4941], ["O", 0.0114, 0.0115, 0.6993], ["O", 0.7827, 0.694, 0.5576], ["O", 0.2175, 0.9723, 0.6711], ["O", 0.1643, 0.3482, 0.6521], ["O", 0.5759, 0.6683, 0.8412], ["O", 0.0347, 0.601, 0.7826], ["O", 0.0409, 0.2087, 0.5314], ["O", 0.7421, 0.4795, 0.4788], ["O", 0.7211, 0.1134, 0.6516], ["O", 0.5669, 0.1576, 0.5815], ["O", 0.8612, 0.5774, 0.8479], ["O", 0.2979, 0.2264, 0.4987], ["O", 0.4563, 0.2078, 0.8156], ["Ti", 0.7541, 0.1906, 0.3974], ["O", 0.9622, 0.24, 0.7324], ["O", 0.21, 0.2545, 0.3813], ["Ti", 0.4182, 0.5307, 0.8183], ["O", 0.0031, 0.3798, 0.2495], ["O", 0.9432, 0.2993, 0.6205], ["H", 0.4035, 0.6493, 0.3503], ["H", 0.6918, 0.0253, 0.3233], ["H", 0.0578, 0.4327, 0.2186], ["H", 0.0027, 0.2952, 0.2506], ["H", 0.1678, 0.1804, 0.9061], ["H", 0.8214, 0.9758, 0.8927], ["H", 0.1865, 0.5978, 0.8828], ["H", 0.808, 0.6215, 0.8505]]}, "structure_after_r2scan": {"lattice_angstrom": [[11.424, 0.0, 0.0], [-5.712, 9.894, 0.0], [0.0, 0.0, 24.432]], "sites_fractional": [["W", 0.144, 0.6468, 0.0712], ["Se", 0.8107, 0.3118, 0.0032], ["Se", 0.8091, 0.3107, 0.1401], ["W", 0.3109, 0.9782, 0.072], ["Se", 0.9762, 0.6455, 0.0036], ["Se", 0.9775, 0.644, 0.1407], ["W", 0.1441, 0.1448, 0.0725], ["Se", 0.8091, 0.8087, 0.0049], ["Se", 0.81, 0.8108, 0.1413], ["W", 0.3125, 0.4781, 0.0717], ["Se", 0.9774, 0.1454, 0.0044], ["Se", 0.9772, 0.1451, 0.1407], ["W", 0.477, 0.811, 0.0717], ["Se", 0.1443, 0.4779, 0.0038], ["Se", 0.1461, 0.4807, 0.138], ["W", 0.4773, 0.3106, 0.0719], ["Se", 0.1426, 0.9769, 0.0043], ["Se", 0.1444, 0.978, 0.1408], ["W", 0.6432, 0.6438, 0.0728], ["Se", 0.3106, 0.3106, 0.0036], ["Se", 0.3114, 0.3115, 0.1405], ["W", 0.8107, 0.9773, 0.0723], ["Se", 0.4783, 0.6447, 0.0033], ["Se", 0.4768, 0.6449, 0.1406], ["W", 0.6437, 0.1446, 0.0715], ["Se", 0.3112, 0.8125, 0.0031], ["Se", 0.3107, 0.8117, 0.1401], ["W", 0.8107, 0.4781, 0.072], ["Se", 0.477, 0.1444, 0.0032], ["Se", 0.4776, 0.1444, 0.1403], ["W", 0.9765, 0.8106, 0.0729], ["Se", 0.6439, 0.4782, 0.0038], ["Se", 0.6438, 0.4769, 0.1407], ["W", 0.9763, 0.3112, 0.072], ["Se", 0.6447, 0.9775, 0.0035], ["Se", 0.6434, 0.9779, 0.1401], ["Ti", 0.9551, 0.8117, 0.5129], ["O", 0.9889, 0.7796, 0.7223], ["O", 0.7001, 0.9741, 0.843], ["Ti", 0.0436, 0.647, 0.6967], ["Ti", 0.0699, 0.1549, 0.7445], ["Ti", 0.85, 0.4622, 0.7861], ["Ti", 0.7553, 0.2401, 0.5929], ["Ti", 0.6448, 0.8414, 0.5144], ["O", 0.6915, 0.6808, 0.7102], ["Ti", 0.0756, 0.7059, 0.8483], ["O", 0.6833, 0.5385, 0.6369], ["Ti", 0.63, 0.9708, 0.6886], ["O", 0.8441, 0.8373, 0.8029], ["O", 0.0083, 0.6184, 0.3012], ["Ti", 0.7342, 0.5096, 0.5492], ["O", 0.2481, 0.8212, 0.8103], ["Ti", 0.6518, 0.8345, 0.8017], ["O", 0.6262, 0.8355, 0.6419], ["O", 0.068, 0.948, 0.5712], ["O", 0.278, 0.7429, 0.5723], ["Ti", 0.0506, 0.897, 0.6436], ["O", 0.853, 0.7831, 0.4514], ["O", 0.7776, 0.3359, 0.3579], ["O", 0.4072, 0.0464, 0.735], ["O", 0.5477, 0.9096, 0.5463], ["O", 0.8208, 0.312, 0.8159], ["O", 0.1421, 0.4535, 0.3687], ["O", 0.6927, 0.0024, 0.4544], ["Ti", 0.5633, 0.8678, 0.399], ["O", 0.0296, 0.7256, 0.6285], ["Ti", 0.6943, 0.7127, 0.6244], ["O", 0.3709, 0.3803, 0.8551], ["Ti", 0.2919, 0.947, 0.4337], ["O", 0.0451, 0.8373, 0.8733], ["O", 0.1791, 0.1219, 0.8808], ["O", 0.0735, 0.4796, 0.541], ["O", 0.2219, 0.7625, 0.7127], ["O", 0.4488, 0.9327, 0.4328], ["O", 0.9588, 0.0662, 0.4239], ["O", 0.5404, 0.7387, 0.4562], ["Ti", 0.028, 0.3871, 0.6837], ["Ti", 0.5819, 0.4629, 0.6973], ["O", 0.2089, 0.5175, 0.7313], ["O", 0.3034, 0.5963, 0.8291], ["Ti", 0.5653, 0.2141, 0.7575], ["O", 0.9776, 0.854, 0.3505], ["O", 0.3902, 0.7214, 0.3652], ["Ti", 0.3044, 0.2155, 0.8212], ["O", 0.333, 0.1036, 0.4057], ["Sc", 0.5643, 0.0706, 0.5019], ["Ti", 0.0005, 0.9607, 0.85], ["O", 0.8293, 0.9442, 0.5254], ["O", 0.1681, 0.0232, 0.7885], ["Sc", 0.4247, 0.0926, 0.6442], ["Ti", 0.3249, 0.485, 0.6872], ["Ti", 0.0971, 0.6356, 0.5735], ["O", 0.5451, 0.416, 0.5483], ["O", 0.5387, 0.6852, 0.5573], ["O", 0.0019, 0.6852, 0.5228], ["Ti", 0.3833, 0.3407, 0.5744], ["O", 0.3576, 0.0134, 0.5105], ["O", 0.6794, 0.4222, 0.7584], ["Sc", 0.8157, 0.1389, 0.792], ["O", 0.2643, 0.6117, 0.468], ["O", 0.1226, 0.9351, 0.4736], ["O", 0.3211, 0.1613, 0.595], ["Ti", 0.4428, 0.7876, 0.6055], ["O", 0.6362, 0.0367, 0.3503], ["Ti", 0.9864, 0.6914, 0.3607], ["Ti", 0.3534, 0.279, 0.4205], ["O", 0.4818, 0.7942, 0.7622], ["O", 0.7516, 0.9453, 0.7385], ["O", 0.6478, 0.1111, 0.7503], ["O", 0.6499, 0.2211, 0.4425], ["Ti", 0.7009, 0.4219, 0.4071], ["O", 0.0949, 0.5577, 0.6436], ["O", 0.3833, 0.6327, 0.6486], ["O", 0.5271, 0.3662, 0.3927], ["Ti", 0.888, 0.1108, 0.4911], ["O", 0.4282, 0.412, 0.6481], ["O", 0.4612, 0.9245, 0.652], ["Ti", 0.0494, 0.2566, 0.3874], ["Ti", 0.2353, 0.9305, 0.7483], ["O", 0.2476, 0.271, 0.7589], ["O", 0.9296, 0.2187, 0.3358], ["O", 0.9832, 0.1061, 0.8092], ["O", 0.9114, 0.453, 0.7114], ["O", 0.3941, 0.4597, 0.4491], ["Sc", 0.9712, 0.4382, 0.3301], ["Ti", 0.8744, 0.8897, 0.3935], ["O", 0.4591, 0.5051, 0.7439], ["O", 0.9203, 0.2601, 0.4383], ["O", 0.2965, 0.4398, 0.5526], ["O", 0.8988, 0.965, 0.9047], ["O", 0.7794, 0.1698, 0.5316], ["O", 0.8577, 0.84, 0.6427], ["O", 0.5324, 0.2702, 0.6884], ["O", 0.8087, 0.4222, 0.5839], ["Ti", 0.1968, 0.6225, 0.4037], ["Ti", 0.1037, 0.3575, 0.5728], ["Ti", 0.2978, 0.6996, 0.7715], ["O", 0.1867, 0.789, 0.3929], ["Ti", 0.2336, 0.0622, 0.5272], ["Ti", 0.8527, 0.8309, 0.727], ["O", 0.0095, 0.5555, 0.4023], ["O", 0.7039, 0.8523, 0.3692], ["O", 0.801, 0.5807, 0.3723], ["O", 0.1308, 0.6298, 0.8985], ["Ti", 0.3945, 0.5744, 0.4934], ["O", 0.0135, 0.0113, 0.6993], ["O", 0.7827, 0.696, 0.5566], ["O", 0.2206, 0.9753, 0.6711], ["O", 0.1694, 0.3538, 0.6497], ["O", 0.5799, 0.6702, 0.8391], ["O", 0.0403, 0.6057, 0.7823], ["O", 0.044, 0.2095, 0.5304], ["O", 0.7437, 0.4824, 0.4781], ["O", 0.7247, 0.1151, 0.6508], ["O", 0.5706, 0.1608, 0.5814], ["O", 0.868, 0.5795, 0.8481], ["O", 0.3, 0.2292, 0.4976], ["O", 0.4605, 0.2122, 0.8149], ["Ti", 0.7546, 0.1905, 0.398], ["O", 0.9672, 0.2398, 0.7316], ["O", 0.2124, 0.2563, 0.3807], ["Ti", 0.4218, 0.5334, 0.8171], ["O", 0.006, 0.3799, 0.2511], ["O", 0.9469, 0.3015, 0.6201], ["H", 0.4035, 0.6547, 0.3462], ["H", 0.6893, 0.0303, 0.3208], ["H", 0.0591, 0.4305, 0.2193], ["H", 0.996, 0.2908, 0.2501], ["H", 0.1762, 0.177, 0.9102], ["H", 0.8228, 0.9781, 0.8956], ["H", 0.1912, 0.5991, 0.8845], ["H", 0.81, 0.616, 0.8565]]}, "definitions": "The barrier for holes is the channel's valence edge less the insulator's, and that for electrons is the insulator's conduction edge less the channel's. By our own rule, the glass's valence edge passes over one filled level for every 20 anions, which in oxides usually puts it 0.2 to 0.7 eV under the highest, and with nitrogen can put it further. Its conduction edge passes over up to as many empty levels that are spread over fewer than ten atoms.", "run_times": ["r²SCAN and HSE06 on the channel in our DFT code, 2 runs (3 to 12 atoms): 24 to 45 s each on 16 vCPUs (AMD EPYC, Intel Xeon).", "melt, quench and vibrations of the glass with PET-MAD, 6 runs (106 atoms): 1,578 to 1,669 s each on 4 vCPUs (AMD EPYC).", "r²SCAN relaxation of the glass in our DFT code, 6 runs (106 atoms): 140 to 824 s each on 16 vCPUs (AMD EPYC, Intel Xeon).", "levels of the glass in our DFT code, once with HSE06 and twice with dielectric-dependent PBE0, 6 runs (106 atoms): 296 to 1,146 s each on 16 vCPUs (AMD EPYC, Intel Xeon).", "melt and quench of the film with PET-MAD, 16 runs (136 atoms): 1,655 to 2,268 s each on 4 vCPUs (AMD EPYC).", "relaxation of the sheet on the film with PET-MAD and D3, 16 runs (172 atoms): 374 to 688 s each on 4 vCPUs (AMD EPYC, Intel Xeon).", "r²SCAN+rVV10 relaxation of the stack in our DFT code, 16 runs (172 atoms): 77 to 213 s each on 16 vCPUs (AMD EPYC, Intel Xeon)."]}